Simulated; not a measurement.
{"formula": "ScAgGe", "space_group": "P-62m", "property": "phonon spectrum", "method": {"name": "harmonic phonons by finite displacements in r²SCAN", "program": "The DFT code for the forces and phonopy 4.13 for the interpolation, with our own scripts for the force constants and sums", "known_error": "In our tests on crystals that r²SCAN makes metals without moments, the entropy at 298 K was typically 2% from the measured one and at worst 13% too low (13 crystals), the highest optical frequency at Γ, without any longitudinal shift, typically 4% and at worst 14% (14), and the zone's boundary wasn't tested."}, "notes": ["The force constants are from frozen waves at 6 distinct wavevectors, on a superlattice that is at least 13 Å across.", "The electrons are smeared by 0.15 eV, which weakens any anomaly that comes from the Fermi surface.", "The sums over the modes are given whether or not the crystal survives to each temperature, and leave out anharmonicity, thermal expansion and the electrons' part.", "The k-points can move a metal's low modes far: in our tests a denser mesh raised one by half in one metal, and made a large imaginary one real in another.", "An instability that the Fermi surface causes between the calculated wavevectors could be missed, as could a weak one to a uniform strain.", "The Debye temperature is that of a Debye spectrum with the same mean frequency, and can lie far from the usual one, which rests on the sound waves.", "The dispersion's lines are in the reciprocal axes of the conventional cell, and run from Γ up to the wave that doubles the primitive cell. A point with * is interpolated, which is least sure for the lowest branches, and can make a real mode imaginary."], "caution": "Some of these results are doubtful; see the notes after them.", "values": {"has_imaginary_modes": false, "highest_frequency_cm-1": 237, "optical_frequencies_at_gamma_cm-1": [86, 89, 89, 91, 91, 110, 137, 140, 152, 152, 158, 158, 182, 182, 182, 198, 198, 203, 215, 215, 219, 224, 224, 237], "frequencies_at_zone_boundary_cm-1": {"M": [58, 66, 70, 80, 84, 89, 105, 109, 112, 118, 129, 131, 158, 159, 168, 175, 184, 197, 198, 202, 205, 208, 211, 222, 224, 228, 236], "L": [60, 72, 82, 85, 90, 98, 98, 119, 122, 138, 138, 151, 152, 158, 170, 177, 189, 190, 193, 200, 206, 207, 216, 217, 228, 228, 237], "A": [76, 76, 83, 83, 109, 109, 109, 111, 112, 139, 148, 148, 155, 155, 156, 166, 166, 190, 197, 197, 209, 209, 220, 221, 233, 235, 235]}, "dispersion_cm-1": {"(ζ, 0, 0)": {"ζ = 0": [0, 0, 0, 86, 89, 89, 91, 91, 110, 137, 140, 152, 152, 158, 158, 182, 182, 182, 198, 198, 203, 215, 215, 219, 224, 224, 237], "ζ = 1/4*": [39, 39, 67, 84, 85, 88, 90, 95, 113, 131, 134, 141, 152, 158, 162, 183, 188, 190, 195, 201, 203, 209, 216, 217, 224, 227, 236], "ζ = 1/2": [58, 66, 70, 80, 84, 89, 105, 109, 112, 118, 129, 131, 158, 159, 168, 175, 184, 197, 198, 202, 205, 208, 211, 222, 224, 228, 236]}, "(ζ, ζ, 0)": {"ζ = 0": [0, 0, 0, 86, 89, 89, 91, 91, 110, 137, 140, 152, 152, 158, 158, 182, 182, 182, 198, 198, 203, 215, 215, 219, 224, 224, 237], "ζ = 1/3*": [61, 73, 74, 74, 84, 84, 112, 112, 114, 114, 130, 145, 145, 151, 176, 176, 183, 190, 204, 206, 206, 207, 207, 219, 225, 233, 233], "ζ = 1/2": [58, 66, 70, 80, 84, 89, 105, 109, 112, 118, 129, 131, 158, 159, 168, 175, 184, 197, 198, 202, 205, 208, 211, 222, 224, 228, 236]}, "(0, 0, ζ)": {"ζ = 0": [0, 0, 0, 86, 89, 89, 91, 91, 110, 137, 140, 152, 152, 158, 158, 182, 182, 182, 198, 198, 203, 215, 215, 219, 224, 224, 237], "ζ = 1/4": [60, 60, 79, 79, 82, 103, 103, 110, 125, 129, 148, 152, 152, 158, 158, 170, 170, 178, 200, 200, 216, 216, 217, 222, 228, 228, 232], "ζ = 1/2": [76, 76, 83, 83, 109, 109, 109, 111, 112, 139, 148, 148, 155, 155, 156, 166, 166, 190, 197, 197, 209, 209, 220, 221, 233, 235, 235]}}, "density_of_states": {"bin_width_cm-1": 20, "percent_of_modes": [0, 0, 2, 10, 10, 9, 9, 10, 9, 11, 17, 12]}, "mean_frequency_cm-1": 155, "mean_frequency_by_element_cm-1": {"Sc": 185, "Ag": 111, "Ge": 167}, "debye_temperature_of_the_mean_frequency_K": 297, "widest_gap_cm-1": 0, "zero_point_energy_meV_per_atom": 28.8, "vibrational_free_energy_meV_per_atom": {"50 K": 28, "100 K": 24, "200 K": 4, "298 K": -27, "600 K": -165, "1000 K": -408}, "vibrational_entropy_J_per_K_mol_atoms": {"50 K": 3.4, "100 K": 11.8, "200 K": 25.6, "298 K": 34.8, "600 K": 51.8, "1000 K": 64.4}, "isochoric_heat_capacity_J_per_K_mol_atoms": {"50 K": 7.5, "100 K": 16.6, "200 K": 22.3, "298 K": 23.7, "600 K": 24.6, "1000 K": 24.8}, "isochoric_specific_heat_at_298_K_J_per_g_K": 0.315, "mean_on_site_force_constant_N_per_m": {"Sc": 95, "Ag": 91, "Ge": 131}, "rms_displacement_along_one_axis_at_298_K_Å": {"Sc": 0.082, "Ag": 0.091, "Ge": 0.079}, "rms_displacement_along_one_axis_at_0_K_Å": {"Sc": 0.047, "Ag": 0.04, "Ge": 0.04}, "rms_displacement_by_axis_at_298_K_Å": {"Sc": {"c": 0.081, "perpendicular to c": 0.082}, "Ag": {"c": 0.102, "perpendicular to c": 0.085}, "Ge": {"c": 0.077, "perpendicular to c": 0.08}}}, "structure": {"cell": {"a": 6.886, "c": 4.027}, "sites": [["Sc", "3f", 0.4163, 0, 0], ["Ag", "3g", 0.746, 0, 0.5], ["Ge", "1a", 0, 0, 0], ["Ge", "2d", "1/3", "2/3", 0.5]], "relaxed_in": "r²SCAN", "starting_structure": "a calculated one from the Materials Project"}, "ground_state": {"method": "r²SCAN", "program": "dft", "energy_above_hull_meV_per_atom": 0, "magnetic_order": "none"}, "notes_on_the_results": {"notes": ["The zone's boundary is listed only where a wave doubles the cell. The softest mode there has 81% of its kinetic energy on Ag and 17% on Ge, and moves the atoms mostly along c.", "The spectrum has no gap wider than 6 cm⁻¹.", "It's calculated as a metal, without LO–TO splitting, so if the real crystal has a gap, the top of each band of modes may be too low."]}, "run_times": {"this_property": ["r²SCAN single point (9 atoms, 768 k-points): 66 s on 4 vCPUs (Intel Xeon).", "r²SCAN single point, 39 runs: from 24 s (9 atoms, 768 k-points) to 5.0 min (36 atoms, 192 k-points) on 16 vCPUs, summing to 76 min.", "phonopy, phonon spectrum and thermal properties from given force constants (9 atoms): 2 s on 4 vCPUs (AMD EPYC).", "phonopy, phonon density of states from given force constants (9 atoms): 2 s on 4 vCPUs (AMD EPYC).", "phonopy, phonon dispersion from given force constants (9 atoms): 2 s on 4 vCPUs (AMD EPYC).", "Together these used 20 vCPU-hours."]}}